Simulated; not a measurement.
{"formula": "CuBS2", "space_group": "P2_1", "property": "phonon spectrum", "method": {"name": "harmonic phonons by finite displacements in r²SCAN", "program": "The DFT code for the forces and phonopy 4.13 for the dynamical matrices, with our own scripts for the force constants, their interpolation and the sums", "known_error": "In our tests of r²SCAN on insulators without moments, the highest optical frequency at Γ, without any longitudinal shift, was typically 1.3% from the measured one (91 crystals) and the entropy at 298 K 1.2% (62), with nine in ten within about 6 and 4%, but one soft polar mode was 30% too low. Those tests had phonopy's usual interpolation, and not this one, which hasn't been tested against measurement. It's least sure for the softest sound waves, which it can make too stiff or too soft, and so for the displacements, above all in layers, chains or molecules."}, "notes": ["The force constants are from frozen waves at 8 distinct wavevectors, on a superlattice that is at least 7 Å across.", "The LO–TO splitting is from Born charges and ε∞ found by perturbation theory with r²SCAN.", "The optical frequencies at Γ are without the shift of the longitudinal modes.", "On a superlattice under 10 Å across the displacements may be off by 5% or more, since it has few of the long waves on which they rest.", "The sums over the modes are given whether or not the crystal survives to each temperature, and leave out anharmonicity and thermal expansion.", "An instability between the calculated wavevectors could be missed, as could a weak one to a uniform strain.", "The Debye temperature is that of a Debye spectrum with the same mean frequency, and can lie far from the usual one, which rests on the sound waves.", "Wavevectors q are in the reciprocal axes of the conventional cell.", "The remaining notes are on the crystal's structure and ground state.", "r²SCAN puts Cu's and Ag's filled d levels too high, so such a compound's gap is typically 0.6 to 1.1 eV too narrow, and can close."], "caution": "The crystal's structure or ground state is in some doubt; see the notes after the results.", "structure": {"cell": {"a": 3.927, "b": 4.74, "c": 6.786, "beta": 91.99}, "sites": [["Cu", "2a", 0.2232, 0, 0.1465], ["B", "2a", 0.0788, 0.1446, 0.63], ["S", "2a", 0.1968, 0.3287, 0.3977], ["S", "2a", 0.2686, 0.2554, 0.8613]], "relaxed_in": "r²SCAN", "starting_structure": "a calculated one from the Alexandria database"}, "values": {"has_imaginary_modes": false, "highest_frequency_cm-1": 902, "optical_frequencies_at_gamma_cm-1": [84, 94, 100, 128, 158, 180, 184, 246, 271, 283, 291, 317, 331, 344, 397, 422, 458, 712, 798, 839, 894], "highest_longitudinal_frequency_at_gamma_cm-1": 902, "frequencies_at_zone_boundary_cm-1": {"q = (0, 0, 1/2)": [45, 50, 75, 86, 119, 121, 127, 168, 173, 186, 248, 254, 287, 296, 313, 339, 339, 402, 411, 458, 712, 788, 886, 892], "q = (1/2, 0, 0)": [61, 76, 89, 94, 110, 126, 139, 167, 192, 193, 243, 270, 296, 300, 316, 332, 334, 390, 425, 462, 713, 807, 845, 895], "q = (1/2, 1/2, 0)": [61, 61, 92, 92, 110, 110, 154, 154, 200, 200, 260, 260, 292, 292, 328, 328, 351, 351, 455, 455, 767, 767, 877, 877], "q = (1/2, 1/2, 1/2)": [63, 63, 107, 107, 130, 130, 152, 152, 209, 209, 262, 262, 289, 289, 325, 325, 353, 353, 449, 449, 757, 757, 876, 876], "q = (0, 1/2, 0)": [66, 66, 93, 93, 102, 102, 152, 152, 196, 196, 252, 252, 279, 279, 315, 315, 353, 353, 459, 459, 767, 767, 888, 888], "q = (1/2, 0, 1/2)": [67, 85, 94, 106, 117, 129, 139, 170, 189, 194, 253, 272, 291, 301, 322, 333, 339, 395, 420, 451, 710, 800, 849, 894], "q = (0, 1/2, 1/2)": [68, 68, 85, 85, 125, 125, 153, 153, 196, 196, 256, 256, 284, 284, 316, 316, 353, 353, 451, 451, 766, 766, 881, 881]}, "dispersion_cm-1": {"(ζ, 0, 0)": {"ζ = 0": [0, 0, 0, 84, 94, 100, 130, 158, 181, 184, 246, 271, 284, 291, 317, 331, 345, 399, 422, 458, 712, 803, 846, 894], "ζ = 1/8*": [29, 36, 53, 82, 94, 104, 129, 161, 182, 186, 246, 271, 283, 294, 317, 331, 343, 397, 423, 459, 712, 803, 846, 894], "ζ = 1/4*": [50, 65, 78, 93, 94, 112, 129, 166, 186, 188, 246, 270, 286, 299, 317, 331, 339, 394, 424, 460, 712, 804, 846, 894], "ζ = 3/8*": [60, 77, 83, 93, 109, 122, 134, 167, 191, 191, 244, 270, 292, 301, 316, 332, 336, 391, 424, 461, 713, 806, 845, 895], "ζ = 1/2": [61, 76, 89, 94, 110, 126, 139, 167, 192, 193, 243, 270, 296, 300, 316, 332, 334, 390, 425, 462, 713, 807, 845, 895]}, "(0, ζ, 0)": {"ζ = 0": [0, 0, 0, 88, 94, 100, 128, 158, 180, 185, 247, 271, 283, 294, 318, 331, 344, 397, 423, 458, 740, 798, 839, 902], "ζ = 1/8*": [26, 31, 40, 89, 96, 102, 128, 160, 182, 187, 244, 269, 283, 291, 321, 327, 341, 393, 429, 459, 742, 794, 845, 901], "ζ = 1/4*": [46, 59, 63, 90, 101, 104, 130, 163, 185, 195, 236, 265, 282, 286, 319, 329, 334, 382, 441, 461, 749, 786, 859, 900], "ζ = 3/8*": [59, 69, 81, 93, 103, 104, 139, 161, 190, 201, 237, 260, 281, 281, 314, 323, 339, 368, 452, 462, 757, 777, 875, 896], "ζ = 1/2": [66, 66, 93, 93, 102, 102, 152, 152, 196, 196, 252, 252, 279, 279, 315, 315, 353, 353, 459, 459, 767, 767, 888, 888]}, "(0, 0, ζ)": {"ζ = 0": [0, 0, 0, 84, 94, 102, 128, 158, 181, 184, 246, 272, 283, 291, 317, 331, 344, 399, 422, 459, 712, 798, 881, 894], "ζ = 1/8*": [15, 19, 40, 86, 92, 106, 127, 159, 179, 186, 246, 269, 284, 292, 317, 332, 343, 399, 421, 459, 712, 796, 881, 894], "ζ = 1/4*": [29, 36, 70, 85, 97, 115, 125, 161, 177, 186, 246, 264, 285, 294, 316, 334, 342, 400, 417, 458, 712, 793, 883, 893], "ζ = 3/8*": [40, 47, 76, 85, 111, 123, 124, 165, 175, 186, 247, 257, 286, 296, 314, 337, 341, 401, 413, 458, 712, 790, 885, 892], "ζ = 1/2": [45, 50, 75, 86, 119, 121, 127, 168, 173, 186, 248, 254, 287, 296, 313, 339, 339, 402, 411, 458, 712, 788, 886, 892]}}, "density_of_states": {"bin_width_cm-1": 50, "percent_of_modes": [1, 15, 13, 10, 6, 13, 13, 4, 4, 5, 0, 0, 0, 0, 3, 5, 1, 8, 0]}, "mean_frequency_cm-1": 327, "mean_frequency_by_element_cm-1": {"Cu": 127, "B": 582, "S": 300}, "debye_temperature_of_the_mean_frequency_K": 628, "widest_gap_cm-1": 247, "branch_groups": [{"branches": 10, "range_cm-1": [0, 220], "kinetic_energy_percent": {"Cu": 53, "S": 40}}, {"branches": 4, "range_cm-1": [233, 301], "kinetic_energy_percent": {"S": 75, "B": 13, "Cu": 13}}, {"branches": 4, "range_cm-1": [313, 402], "kinetic_energy_percent": {"S": 61, "B": 35}}, {"branches": 2, "range_cm-1": [411, 463], "kinetic_energy_percent": {"S": 95}}, {"branches": 2, "range_cm-1": [710, 807], "kinetic_energy_percent": {"B": 82, "S": 18}}, {"branches": 2, "range_cm-1": [839, 902], "kinetic_energy_percent": {"B": 84, "S": 16}}], "zero_point_energy_meV_per_atom": 60.9, "vibrational_free_energy_meV_per_atom": {"50 K": 61, "100 K": 58, "200 K": 45, "298 K": 25, "600 K": -76, "1000 K": -265}, "vibrational_entropy_J_per_K_mol_atoms": {"50 K": 2.3, "100 K": 7.3, "200 K": 16.6, "298 K": 23.9, "600 K": 39.1, "1000 K": 51.2}, "isochoric_heat_capacity_J_per_K_mol_atoms": {"50 K": 4.6, "100 K": 10.2, "200 K": 16.6, "298 K": 19.7, "600 K": 23.2, "1000 K": 24.3}, "isochoric_specific_heat_at_298_K_J_per_g_K": 0.57, "mean_on_site_force_constant_N_per_m": {"Cu": 79, "B": 264, "S": 224}, "rms_displacement_along_one_axis_at_298_K_Å": {"Cu": 0.116, "B": 0.101, "S": 0.094}, "rms_displacement_along_one_axis_at_0_K_Å": {"Cu": 0.051, "B": 0.064, "S": 0.05}, "rms_displacement_by_axis_at_298_K_Å": {"Cu": {"a": 0.113, "b": 0.128, "c": 0.107}, "B": {"a": 0.115, "b": 0.099, "c": 0.088}, "S": {"a": 0.106, "b": 0.093, "c": 0.082}}}, "ground_state": {"method": "r²SCAN", "program": "dft", "energy_above_hull_meV_per_atom": 68, "magnetic_order": "none"}, "notes_on_the_results": {"notes": ["For the interpolation, each force constant, apart from the dipoles' part, which is summed by Ewald's method, is shared among its pair's periodic images, with weights that fall as the seventh power of their distance, and the shares are then adjusted to meet Born and Huang's conditions of rotational invariance and zero stress. That leaves the modes at the superlattice's own wavevectors as they were calculated.", "The zone's boundary is listed only where a wave doubles the cell. The softest mode there has 66% of its kinetic energy on Cu and 31% on S, and moves the atoms mostly along a. Cu moves furthest.", "The dispersion's lines are in the reciprocal axes of the conventional cell, and run from Γ up to the wave that doubles the primitive cell. A point with * is interpolated, which is least sure for the lowest branches, and can make a real mode imaginary, or an imaginary one real. At ζ = 0 the longitudinal modes have their shift for that direction. On a superlattice under 10 Å across, a low mode with * can be off by half or more, as one was in our test of HfVGe.", "The remaining notes are on the crystal's structure and ground state.", "The crystal lies 68 meV per atom above another structure of this formula, one from the Materials Project in space group I-42d."]}, "run_times": {"this_property": ["r²SCAN single point, 25 runs (8 atoms, 192 k-points): 19 to 40 s each on 4 vCPUs (AMD EPYC), summing to 12 min.", "r²SCAN single point, 84 runs (16 atoms, 96 k-points): 8 to 19 s each on 16 vCPUs (AMD EPYC), summing to 18 min.", "r²SCAN DFPT permittivity and Born charges with their ground state (8 atoms, 180 k-points, further k-points of its own for the field's response): 24 s on 16 vCPUs (AMD EPYC).", "phonopy, phonon spectrum and thermal properties from given force constants (8 atoms): 3 s on 4 vCPUs (AMD EPYC).", "phonopy, phonon spectrum and thermal properties from given force constants (8 atoms): 10 s on 1 vCPU (Intel Xeon).", "phonopy, phonon density of states from given force constants (8 atoms): 4 s on 1 vCPU (Intel Xeon).", "phonopy, phonon dispersion from given force constants (8 atoms): 1 s on 1 vCPU (Intel Xeon).", "Together these used 5.7 vCPU-hours."]}}